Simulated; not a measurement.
{"formula": "CrRuRh4", "space_group": "C2/m", "property": "electric field gradients and quadrupole couplings", "method": {"name": "r²SCAN", "program": "dft", "known_error": "In our tests on 74 crystals, none a known magnet or with a U, 83 quadrupole couplings lay typically 10% from the measured ones, but small ones can be far off, and in four salts with nearly degenerate d orbitals Fe's Mössbauer splittings were mostly 1.6 to 3 times too large."}, "notes": ["The gradients are for atoms at rest. Vzz is the tensor's principal value of largest size. A coupling is the size of eQVzz/h, for the isotope's tabulated quadrupole moment Q (Stone, IAEA, INDC(NDS)-0833, 2021). A site's number counts its element's sites in the structure's order.", "The gradients are those of the magnetic state, whose order, uneven filling of the orbitals or slight distortion can give a site a gradient or an asymmetry that the structure's symmetry forbids. Where it makes a site's atoms differ, the largest is given. An NQR line leaves out the hyperfine field of that order, which would split it.", "The remaining notes are on the crystal's structure and ground state.", "r²SCAN puts the magnetic metals Cr, Fe and Co too low in energy beside many of their compounds, so one that has been made can seem unstable, most of all where that element is among its competing phases.", "r²SCAN can give a metal moments that are too large, or that the real one lacks, and can choose the wrong order."], "caution": "Some of these results are doubtful; see the notes after them.", "structure": {"cell": {"a": 4.624, "b": 8.094, "c": 4.627, "beta": 109.34}, "sites": [["Cr", "2a", 0, 0, 0], ["Ru", "2d", 0, 0.5, 0.5], ["Rh", "4g", 0, 0.3371, 0], ["Rh", "4h", 0, 0.1654, 0.5]], "relaxed_in": "r²SCAN", "starting_structure": "a calculated one from the Alexandria database"}, "values": {"sites": {"Cr": {"Vzz_1e21_V_per_m2": 0.32, "asymmetry": 0.88, "Vzz_axis": "along b (towards a neighbouring Rh)", "isotope": "53Cr", "quadrupole_coupling_size_MHz": 1.15, "highest_NQR_line_MHz": 0.644}, "Ru": {"Vzz_1e21_V_per_m2": -2.35, "asymmetry": 0.07, "isotope": "101Ru", "quadrupole_coupling_size_MHz": 26.1, "highest_NQR_line_MHz": 7.83}, "Rh1": {"Vzz_1e21_V_per_m2": 0.75, "asymmetry": 0.04}, "Rh2": {"Vzz_1e21_V_per_m2": 1.35, "asymmetry": 0.64}}}, "ground_state": {"method": "r²SCAN", "program": "dft", "energy_above_hull_meV_per_atom": 58, "magnetic_order": "ferromagnetic"}, "notes_on_the_results": {"notes": ["At Cr, a coarser mesh of k-points changes the gradient by 8%.", "By Löwdin's projections, Cr's d orbitals hold 4.90 electrons, and dxy + dx²−y² − (dxz + dyz)/2 − dz² is 0.00, with z along the axis of Vzz. These counts move charge from anions to cations, so they compare only between sites with like neighbours, and to about 0.03 electron. A positive imbalance makes Vzz more positive, but uneven p orbitals, which aren't counted, often outweigh it.", "At Ru, Rh1 and Rh2, a coarser mesh of k-points may change the gradient by up to a quarter, or by 0.04 × 10²¹ V/m² where it is small.", "Where the asymmetry is near 1, Vzz's sign and axis say little."]}, "run_times": {"this_property": ["r²SCAN single point with electric field gradients, 2 runs (6 atoms, spin-polarised): 56 s (2,304 k-points) and 76 s (4,500 k-points) on 16 vCPUs (AMD EPYC).", "r²SCAN single point (6 atoms, 972 k-points, spin-polarised): 21 s on 16 vCPUs (AMD EPYC).", "Together these used 41 vCPU-minutes."]}}